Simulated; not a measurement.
{"what": "The passage of one Sc atom through graphene with a six-atom hole (one ring) whose 6 rim atoms each carry one F.", "series": ["Metals through graphene with a six-atom hole (one ring) whose 6 rim atoms each carry one F (the metal changes)", "Sc through openings in graphene (the opening changes)"], "method": "Plane-wave PAW DFT in our DFT code, with a smooth cutoff about 570 eV, Gaussian smearing of 0.05 eV, a dipole correction and a search for lower electronic states at each minimum and top. Structures, and every value that names no other method, are from r²SCAN+rVV10 on a shifted 2×2 k-mesh, at its own lattice constant. The values of HSE06+rVV10, rev-vdW-DF2, RPBE are single points at those structures, and not their own minima or saddles. HSE06's rVV10 has our DFT code's own fitted damping. RPBE has no dispersion. Each value under energies includes the change that r²SCAN+rVV10 gave on a shifted 4×4 k-mesh. The periodic cell is neutral, with one guest, and the sheet free-standing, with no substrate, metal film or field. Energies are static, with no zero-point or thermal terms, and with collinear spin and no spin–orbit coupling.", "search": "The learned potential PET-MAD-S 1.6 proposed the structures: it dropped the atom on up to ten spots of each face (or of one, where they're alike) and put it at 16 random places in the sheet, all within 2.3 Å of the defect's middle, and relaxed 1 way through, of which 1 had its minima relaxed in DFT. The minima and tops given here were then relaxed in r²SCAN+rVV10, with every atom free and the cell fixed, the tops by a climbing elastic band. The atom was also dropped into the widest channel in r²SCAN+rVV10 itself. The path is the lowest over all those hops, which may be joined through copies by symmetry. Hops that looked far lower than the highest weren't climbed. No path was tried on which the atom stays behind in place of one of the sheet's, so a lower route may exist.", "lab_check": "The barriers are unchecked, as we found no measured one for a metal's passage through a known opening. Against related measurements, mostly on supported sheets or bulk crystals, r²SCAN+rVV10 missed two of our marks. Taking a top under the free atom's energy plus 0.3 eV as passable, it gave 4 of 5 reported outcomes (3 of them inferred with DFT's help), but not the only one that was blocked, Au at bilayer silica. For K on graphene it gave a binding 46% (0.46 eV) stronger, and a height just over 7% lower, than those on graphite, against marks of 25% and 7%. It met our marks on 6 bond lengths in graphene's holes (1.2% off on average; 4 are EXAFS fits of N-doped carbon powders) and on adatoms' sites and magnetism (5 of 6 right, but not Co's site).", "known_errors": "The search can miss a lower path or minimum. A second one, with other random starts and twice the effort, moved 5 of 58 random cases' barriers by over 0.1 eV: one down by 0.4 eV (53%), and four up by 8 to 14%. Another learned potential led DFT to a barrier over 0.1 eV lower in 2 of 27 (by 4 to 5%), and to such a deeper minimum in 1 of 28 (by 7% of its binding). Cells about twice as large moved 10 barriers by 0.05 eV on average (1.5% of their mean, but 45% of the smallest), and their binding energies by up to 7%, though the cases that depend most on the k-mesh weren't among them. In 4 cases VASP, on the same structures, differed by up to 0.02 eV in the barrier (at most 8%) and up to 0.13 eV in the binding energy (29% of that one).", "definitions": "A minimum counts if the guest has pulled none of the sheet's atoms from its place and lies within 3.1 Å of the defect's axis, or else only where no other was found. A landing is the lowest such one that an atom dropped from that side relaxed into, which can lie within the sheet, or at which the proposed paths stopped at over 0.5 Å from the middle on that side, if the way from there has the same top. A barrier is the path's top over that landing, so it leaves out the energy to get away again afterwards. The binding energy is the free atom's and the empty sheet's, less that of the deepest minimum that counts, which needn't lie on the path. A height is over the sheet's middle plane, as that lies about the atom. The solid metal is hcp Sc.", "empty_sheet": {"cell": "C66F6", "unstrained_lattice_constant_A": 2.455, "faces_are_alike": true, "widest_straight_channel_radius_to_the_nuclei_A": 1.74, "buckling_A": 0.48, "cell_moment_muB": {"r²SCAN+rVV10": 0.0, "HSE06+rVV10": 0.0, "rev-vdW-DF2": 0.0, "RPBE": 0.0}, "work_function_of_the_upper_face_eV": 4.32, "about": "This is the lowest form that was found from starts near the plain cut. One whose atoms have hopped to other sites could be lower.", "largest_move_as_the_opening_relaxed_A": 0.26}, "free_atom_moment_muB": {"r²SCAN+rVV10": 1.0, "HSE06+rVV10": 1.0, "rev-vdW-DF2": 1.0, "RPBE": 1.0}, "outcome": "A trap lies on the path, out of which the atom has to climb about 5.4 eV in r²SCAN+rVV10, more than the barrier from above. In r²SCAN+rVV10 the opening holds the atom 0.7 eV more tightly than the perfect sheet does, so getting away costs more than passing.", "energies": {"barrier_from_above_eV": {"r²SCAN+rVV10": 0.27, "HSE06+rVV10": 0.38, "rev-vdW-DF2": 0.24, "RPBE": 0.23}, "binding_energy_eV": {"r²SCAN+rVV10": 2.23, "HSE06+rVV10": 1.85, "rev-vdW-DF2": 2.23, "RPBE": 1.57}, "top_over_the_free_atom_eV": {"r²SCAN+rVV10": -1.96, "HSE06+rVV10": -1.47, "rev-vdW-DF2": -1.99, "RPBE": -1.34}, "deepest_minimum_over_the_solid_metal_eV": {"r²SCAN+rVV10": 1.97}, "top_over_the_solid_metal_eV": {"r²SCAN+rVV10": 2.24}, "deepest_minimum_over_an_adatom_on_the_perfect_sheet_eV": {"r²SCAN+rVV10": -0.67, "HSE06+rVV10": -0.65, "rev-vdW-DF2": -0.68, "RPBE": -0.71}, "top_over_an_adatom_on_the_perfect_sheet_eV": {"r²SCAN+rVV10": -0.4, "HSE06+rVV10": -0.27, "rev-vdW-DF2": -0.44, "RPBE": -0.48}}, "agreement": {"barrier_from_above": "The 4 functionals span 0.15 eV (56% of r²SCAN+rVV10's value), and agree on the sign.", "binding_energy": "The 4 functionals span 0.66 eV (30% of r²SCAN+rVV10's value), and agree on the sign.", "top_over_the_free_atom": "The 4 functionals span 0.65 eV (33% of r²SCAN+rVV10's value), and agree on the sign."}, "landing_from_above": {"height_A": 1.85, "nearest_neighbours_A": {"C": [1.99, 2.35, 2.35], "F": [2.13, 2.13]}, "guest_hirshfeld_moment_muB": 0.0, "guest_bader_charge_e": 1.6, "largest_move_of_a_sheet_atom_A": 0.79, "cell_moment_muB": {"r²SCAN+rVV10": 0.0, "HSE06+rVV10": 0.0, "rev-vdW-DF2": 0.0, "RPBE": 0.0}, "about_the_moments": "On the finer k-mesh r²SCAN+rVV10 gives the cell 0.46 μB, so these moments, and the splitting of any levels, come partly from the coarser one.", "work_function_of_the_upper_face_eV": 2.79}, "top_of_the_path": {"height_A": 1.82, "nearest_neighbours_A": {"C": [2.0, 2.39, 2.43], "F": [2.01, 2.11]}, "guest_hirshfeld_moment_muB": 0.03, "guest_bader_charge_e": 1.65, "largest_move_of_a_sheet_atom_A": 0.77, "cell_moment_muB": {"r²SCAN+rVV10": 0.87, "HSE06+rVV10": 1.0, "rev-vdW-DF2": 0.06, "RPBE": 0.11}, "work_function_of_the_upper_face_eV": 2.95, "energy_of_bending_the_sheet_alone_eV": 2.51}, "lower_minimum_with_an_atom_of_the_sheet_out_of_its_place": {"under_the_deepest_that_counts_eV": 5.11, "height_A": -0.03, "from_the_axis_A": 0.69, "nearest_neighbours_A": {"F": [1.88, 1.93, 2.15, 2.22, 2.32], "C": [2.21, 2.52]}, "sheet_bonds_opened": ["C–F from 1.33 to 2.92 Å", "C–F from 1.33 to 2.38 Å"]}, "path": {"about": "From above to below, in r²SCAN+rVV10, without the finer mesh. Energies count from the landing from above, and the images' include the smearing's entropy.", "steps": [{"minimum_eV": 0.0, "height_A": 1.85, "nearest_neighbours_A": {"C": [1.99, 2.35, 2.35], "F": [2.13, 2.13]}}, {"hop": "climbed", "top_eV": 0.32, "images_height_A": [1.85, 1.82, 1.06, 0.0, 0.29, 0.19, -0.02], "images_eV": [0.0, 0.31, -3.29, -5.09, -4.41, -4.7, -4.98], "images_cell_moment_muB": [0.0, 0.9, 1.0, 1.0, 1.0, 1.0, 0.0], "its_dips_relaxed": [{"minimum_eV": -5.11, "height_A": -0.03, "nearest_neighbours_A": {"F": [1.88, 1.93, 2.15, 2.22, 2.32], "C": [2.21, 2.52]}}]}, {"minimum_eV": -4.98, "height_A": -0.02, "nearest_neighbours_A": {"F": [1.92, 1.93, 2.23, 2.23], "C": [2.22, 2.23]}}, {"hop": "a copy of another by symmetry", "top_eV": 0.32, "images_height_A": [0.02, -0.19, -0.29, -0.0, -1.06, -1.82, -1.85], "images_eV": [-4.98, -4.7, -4.41, -5.09, -3.29, 0.31, 0.0], "images_cell_moment_muB": [0.0, 1.0, 1.0, 1.0, 1.0, 0.9, 0.0], "its_dips_relaxed": [{"minimum_eV": -5.11, "height_A": 0.03, "nearest_neighbours_A": {"F": [1.88, 1.93, 2.15, 2.22, 2.32], "C": [2.21, 2.52]}}]}, {"minimum_eV": 0.0, "height_A": -1.85, "nearest_neighbours_A": {"C": [1.99, 2.35, 2.35], "F": [2.13, 2.13]}}], "crosses_this_far_from_the_axis_A": 0.7}, "structures": {"about": "Cartesian positions in Å, from r²SCAN+rVV10, of the guest and of 24 of the sheet's atoms about its way.", "cell": [[14.728, 0.0, 0.0], [-7.364, 12.755, 0.0], [0.0, 0.0, 14.0]], "empty": ["C -1.23 3.56 0.01", "C 0.00 2.94 0.24", "C -1.23 4.97 -0.11", "C 2.54 -1.47 0.24", "C 2.54 1.47 -0.24", "C 1.23 3.56 0.01", "C 2.47 2.84 -0.01", "C -4.92 -1.42 -0.11", "C -4.92 1.42 0.11", "C -3.69 0.72 -0.01", "C -2.47 -2.84 0.01", "C -1.23 -3.56 -0.01", "C -3.69 -0.72 0.01", "C -2.54 -1.47 0.24", "C -2.54 1.47 -0.24", "C -3.69 3.55 0.11", "C -2.47 2.84 -0.01", "C 0.00 -2.94 -0.24", "F -1.50 -0.87 0.82", "F -1.50 0.87 -0.82", "F 0.00 1.74 0.82", "F 1.50 0.87 -0.82", "F 1.50 -0.87 0.82", "F 0.00 -1.74 -0.82"], "landing_from_above": ["Sc -1.86 1.09 1.57", "C -1.23 3.56 0.07", "C 0.01 2.97 0.17", "C -1.22 4.98 -0.05", "C 2.55 -1.47 0.21", "C 2.56 1.47 -0.31", "C 1.25 3.55 -0.04", "C 2.48 2.84 -0.08", "C -4.92 -1.43 -0.03", "C -4.92 1.42 0.15", "C -3.68 0.72 0.12", "C -2.46 -2.86 -0.01", "C -1.22 -3.57 -0.05", "C -3.70 -0.72 0.09", "C -2.56 -1.50 0.20", "C -2.47 1.42 -0.30", "C -3.69 3.55 0.15", "C -2.46 2.82 0.10", "C 0.01 -2.95 -0.28", "F -1.43 -0.83 0.75", "F -1.86 1.06 -1.49", "F 0.01 1.65 0.72", "F 1.53 0.86 -0.91", "F 1.49 -0.85 0.78", "F 0.01 -1.75 -0.88"], "top_of_the_path": ["Sc -1.81 1.10 1.58", "C -1.23 3.56 -0.03", "C 0.01 2.94 -0.03", "C -1.23 4.98 -0.10", "C 2.55 -1.47 0.27", "C 2.55 1.46 -0.27", "C 1.25 3.56 -0.09", "C 2.48 2.84 -0.10", "C -4.92 -1.43 -0.01", "C -4.92 1.43 0.14", "C -3.68 0.72 0.13", "C -2.45 -2.85 0.02", "C -1.22 -3.56 -0.02", "C -3.70 -0.72 0.12", "C -2.57 -1.49 0.24", "C -2.45 1.41 -0.29", "C -3.69 3.55 0.09", "C -2.46 2.84 0.02", "C 0.01 -2.94 -0.24", "F -1.44 -0.83 0.80", "F -1.86 1.00 -1.48", "F 0.02 1.71 1.01", "F 1.48 0.85 -0.80", "F 1.50 -0.87 0.86", "F 0.01 -1.74 -0.82"]}, "run_times": ["relaxation with r²SCAN+rVV10 in our DFT code (2 atoms): 4 s on 8 vCPUs (AMD EPYC).", "starting structures, relaxed by the learned potential PET-MAD-S 1.6 (72 atoms): 56 s on 4 vCPUs (AMD EPYC).", "r²SCAN+rVV10 relaxations in our DFT code, with searches for lower electronic states, 17 runs (72 to 73 atoms): 156 to 536 s each on 16 vCPUs (AMD EPYC, AMD EPYC 9755, Intel Xeon).", "a search for resting places and paths, by the learned potential PET-MAD-S 1.6 (73 atoms): 453 s on 8 vCPUs (AMD EPYC).", "r²SCAN+rVV10 climbing elastic band in our DFT code, with a search for lower electronic states at its top, 2 runs (73 atoms): 2,070 to 3,074 s each on 16 vCPUs (AMD EPYC, Intel Xeon).", "single points in our DFT code, with searches for lower electronic states, by r²SCAN+rVV10, rev-vdW-DF2, RPBE, 4 runs (1 to 73 atoms): 60 to 1,853 s each on 16 vCPUs (AMD EPYC, AMD EPYC 9755, Intel Xeon).", "HSE06+rVV10 single point in our DFT code, started from r²SCAN+rVV10's, with searches for lower electronic states, 3 runs (72 to 73 atoms): 35 to 44 s each on one H100.", "single points in our DFT code, with searches for lower electronic states, by r²SCAN+rVV10 (72 atoms): 174 s on 16 vCPUs (Intel Xeon).", "HSE06+rVV10 single point in our DFT code, started from r²SCAN+rVV10's, with searches for lower electronic states (1 atoms): 14 s on one H200.", "r²SCAN+rVV10 relaxation of the solid metal in our DFT code (2 atoms): 51 s on 8 vCPUs (AMD EPYC)."]}